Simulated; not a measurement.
{"formula": "Na", "space_group": "Im-3m", "property": "the elastic constants, and the bulk, shear and Young's moduli", "method": {"name": "small strains, starting from the crystal as relaxed in RPBE", "program": "our DFT code", "run_in": "RPBE", "as_run": ["Our DFT code strained the relaxed crystal, in RPBE."], "in_general": "The cell is strained slightly along each independent direction, its atoms are relaxed, and the elastic constants are read from the stresses, in the ground state's own method and magnetic order. The moduli are Hill's means for a dense polycrystal at 0 K. They say how a perfect crystal gives at first, and nothing of when it yields or breaks. Our DFT code, VASP or ABINIT gives the forces and stresses, and our own scripts fit the constants to them. Outside our DFT code they also relax the atoms, and they correct VASP's stress for its cutoff."}, "notes": ["Our DFT code strained the relaxed crystal, in RPBE."], "caution": "Some of these results are doubtful; see the notes after them.", "values": {"bulk_modulus_in_GPa": 7, "shear_modulus_in_GPa": 3, "Young's_modulus_in_GPa": 7}, "structure": {"cell": {"a": 4.288}, "sites": [["Na", "2a", 0, 0, 0]], "relaxed_in": "RPBE", "starting_structure": "a measured one from the Crystallography Open Database"}, "notes_on_the_results": {"notes": ["Elastic constants in GPa (atoms relaxed under strains of about 2%): C₁₁ = 8.0, C₁₂ = 6.7, C₄₄ = 5.7.", "A polycrystal, by Hill's mean: bulk modulus 7.1 GPa, shear modulus 2.6 GPa, Young's modulus 6.9 GPa, Poisson's ratio 0.34. The crystal is so anisotropic that the mean is only a rough guide, since Reuss's and Voigt's bounds put the shear modulus between 1.4 and 3.7 GPa."]}, "run_times": {"this_calculation": ["Our DFT code, RPBE relaxation in a fixed cell for the elastic constants, 2 runs (1 atom, 22×22×22 k-mesh, 1 step): 5 to 7 s each on 4 vCPUs (AMD EPYC)."]}}